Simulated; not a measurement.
{"formula": "K3HoV2O8", "space_group": "P-3m1", "property": "lattice thermal conductivity", "of": {"temperature_K": 300}, "method": {"name": "harmonic phonons by finite displacements in r²SCAN", "program": "Our DFT code for the forces and phonopy 4.13 for the interpolation, with our own scripts for the force constants and sums", "known_error": "In our tests of r²SCAN, 11 of 136 crystals with a measured structure had an imaginary mode, and in 7 crystals whose lowest mode was at 20i to 73i cm⁻¹, VASP's lay within 9 cm⁻¹ of it."}, "notes": ["Our tests of these vibrations against measurement had no crystal with a partly filled 4f shell in the core.", "The remaining notes are on the crystal's structure and ground state.", "Ho is calculated as trivalent, with its 4f electrons held in the core, so their moment and levels are left out. Its PAW file is pslibrary's, regenerated with an added f projector that was set by agreement with VASP.", "The gap in r²SCAN is usually too narrow, but the 4f levels that are left out, above all Pr's and Tb's, can really lie inside a wide gap, and make the real one narrower still."], "caution": "Some of these results are doubtful; see the notes after them.", "values": {"conductivity_W_per_m_K": null}, "structure": {"cell": {"a": 5.902, "c": 7.51}, "sites": [["K", "1a", 0, 0, 0], ["K", "2d", "1/3", "2/3", 0.3182], ["Ho", "1b", 0, 0, 0.5], ["V", "2d", "1/3", "2/3", 0.7599], ["O", "2d", "1/3", "2/3", 0.9789], ["O", "6i", 0.1746, 0.8254, 0.6779]], "relaxed_in": "r²SCAN", "starting_structure": "a calculated one from the Open Quantum Materials Database"}, "ground_state": {"method": "r²SCAN", "program": "our DFT code", "energy_above_hull_meV_per_atom": 0, "magnetic_order_without_4f_moments": "none"}, "notes_on_the_results": {"notes": ["No conductivity was calculated, since the Boltzmann equation needs every phonon to be real.", "There are imaginary modes at 3 of the 4 wavevectors that were calculated. The lowest calculated mode is 50i cm⁻¹ at A. It has 65% of its kinetic energy on O and 31% on K. K moves furthest. So the crystal would distort at 0 K, unless zero-point motion prevents it. Heat can make such a structure stable, which harmonic phonons can't show."]}, "run_times": {"this_property": ["Our DFT code, r²SCAN single point, 15 runs (14 atoms, 4×4×4 k-mesh): 13 to 26 s each on 4 vCPUs (AMD EPYC), summing to 5.5 min.", "Our DFT code, r²SCAN single point, 34 runs (28 atoms, 32 k-points): 12 to 44 s each on 16 vCPUs (AMD EPYC), summing to 12 min.", "Our DFT code, r²SCAN DFPT permittivity and Born charges with their ground state (14 atoms, 48 k-points): 42 s on 16 vCPUs (AMD EPYC).", "phonopy, phonon spectrum and thermal properties from given force constants (14 atoms): 7 s on 4 vCPUs (Intel Xeon).", "phonopy, phonon density of states from given force constants (14 atoms): 3 s on 4 vCPUs (Intel Xeon).", "Together these used 3.6 vCPU-hours."]}}